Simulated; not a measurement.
{"step": "Ru(tmm)(CO)3* → Ru(CO)3* + tmm*", "covered_by": "tmm*, 4 in the cell, or 2.4 a nm²", "abbreviations": {"tmm": "trimethylenemethane, C4H6"}, "face": "Ru(10-15)", "about": "Part of a network of reactions for the thermal atomic layer deposition of Ru on itself. The slab was cut from the crystal at rev-vdW-DF2's lattice (a = 2.711, c = 4.276 Å), and is 7.2 Å thick, with its lowest 50% of atoms held. It has narrow (0001) terraces, between steps of both close-packed sorts. In rev-vdW-DF2's tests of this slab with Cl, CO and an adatom, a finer k-mesh than the energies' moved an energy of adsorption by up to 0.01 eV (0.6%), a wider cell (where the site was the same) by 0.01 eV (0.6%), and more held layers by 0.13 eV (7.0%), where the percentages are of those energies' mean size.", "method": "Plane-wave PAW DFT in our DFT code. rev-vdW-DF2 made the structures and vibrations, from starts that learned potentials proposed, and r²SCAN+rVV10, optB88-vdW and RPBE are single points on those structures. optB88-vdW is close kin to rev-vdW-DF2, so their agreement shows little. RPBE has no dispersion, so it binds large fragments too weakly, to the slab and to each other. A star marks what is adsorbed. Energies are electronic, with no zero-point energy unless they say so. PET-MAD ran with D3 dispersion. The slab is Ru100, with its lowest 50 atoms held, in a cell of 1.69 nm² by 25 Å, with a dipole correction. Its k-mesh is 2×2 shifted for structures and 2×2 shifted for energies, which are extrapolated from a Gaussian smearing of 0.2 eV. Each energy had a search for lower electronic states. rev-vdW-DF2's also tested for a magnet, and the other methods have spin only where it found one. In a bond or a structure the slab's atoms are marked (s) and the layer's (l), and z is from the slab's highest atom under the layer alone. Atoms count as bonded within 1.22 times the sum of their covalent radii plus 0.1 Å, and hollows of different stacking aren't told apart. Wavenumbers are with the slab held still, so by the reduced mass the stretch of a bond to one of its atoms is too low, by up to about half where that atom is much the lighter. The layer is held still too, so the stretch of a heavy atom's bond to one of its light atoms can be several times too low. The layer's copies are spectators, and whatever the equation names is added to them. Every structure has that same count, which stay whole on the slab but are arranged anew, and its energy is taken against the layer alone, as its own search arranged it, which needn't be the lowest way. What is added can squeeze the spectators into the rest of a small cell, which can cost more than on a wide face at this coverage. Only a metal atom that is added, bare or in a complex, may bond to spectators, and not if one of its ligands is their like. Any other bond to one counts as another species, and so as another step. Whether such a layer would form, or last at a process's temperature, isn't tested here. Each reactant and product is at its lowest found, in a cell of its own with the whole layer. But Ru(tmm)(CO)3* was sought by landing the free molecule, so a lower form may lie behind a barrier. A path may pass through such a form, and the values still count from the given one.", "the_layer_alone_in_rev-vdW-DF2": {"copies_by_their_bonds": {"C to 1 Ru (×4)": 3, "C to 1 Ru (×3)": 1}}, "search": "The learned potential PET-MAD began 32 scans, tried tops in 64 further arrangements of the spectators, and refined the lowest. Another search began from a low pose of Ru(tmm)(CO)3* that DFT had relaxed. DFT tried only the lowest few paths, and a lower one may exist. Moves between sites, of the spectators too, are taken to be faster than the step.", "known_errors": ["Against 15 barriers of small molecules on Ru, Rh, Ir and NiAl, derived from measurements (three are those of functionals that match molecular beams, one of them RPBE), the mean absolute error was 0.41 eV (46% of the mean size) in rev-vdW-DF2, 0.50 (55%) in r²SCAN+rVV10, 0.35 (39%) in optB88-vdW and 0.16 (18%) in RPBE. On average rev-vdW-DF2 put the 7 from the gas 0.56 eV (77%) too low, the 5 splittings on the surface 0.29 eV (31%) too low and the 3 recombinations 0.28 eV (22%) too high. In rev-vdW-DF2, 29 differences between them of over 0.2 eV (0.87 on average) were 58% off, and 86% had the right sign. So rev-vdW-DF2 missed our pass mark (0.2 eV and 25%, with differences under 50% off and 85% right in sign). RPBE met it. Trends between faces are barely tested. No measured case had a halogen, a precursor or a large ligand, or was on Mo or a silicide.", "In all 26 whole reactions that were checked against tabulated enthalpies (of metal halides, carbonyls and RuO₄), all four methods put the way from the gaseous precursor to the film too far uphill, by a mean 1.6 to 1.9 eV a molecule (47% to 57% of the mean size). Their spread doesn't show this error, and how it's shared among the steps is unknown.", "That check is of clean faces. Among spectators only two values were checked, water's binding among O on Ru and CO's barrier to burning among O on Rh (with 0.44 of a layer, against the measured 0.5), and the mean absolute error was 0.18 eV (20% of the mean size) in rev-vdW-DF2, 0.33 (37%) in r²SCAN+rVV10, 0.18 (21%) in optB88-vdW and 0.27 (30%) in RPBE. These are too few for a pass.", "A lower arrangement may exist. A fragment that is no step's reactant has seldom had such a start.", "Of 161 random states and tops on covered faces, a search twice as long from another seed found one lower by over 0.1 eV for 29 (18%), by 1.12 eV at most, and only a higher one for 25. It found one for 1 of the 2 that had none.", "In 14 random cases with no spin in the narrower cells, VASP's r²SCAN+rVV10 gave the saddles' heights over their two ends within 0.008 eV of this program's on average (1.0% of their mean size), and 0.04 eV at worst."], "outcome": "The top is a saddle that was converged on DFT's forces, with a negative curvature along its mode. DFT relaxations from its two sides gave the structures before and after it. Those could stop at 0.05 eV/Å, so either may be a shelf and no true minimum.", "top_above_the_reactants_eV": {"covered": {"rev-vdW-DF2": 0.64, "r²SCAN+rVV10": 0.65, "optB88-vdW": 0.78, "RPBE": 0.65, "range": "0.14 eV, 21% of their mean size (0.14 eV without RPBE)"}, "clean": {"rev-vdW-DF2": 0.25, "r²SCAN+rVV10": 0.26, "optB88-vdW": 0.34, "RPBE": 0.19}}, "top_above_the_free_molecule_eV": {"covered": {"rev-vdW-DF2": -2.63, "r²SCAN+rVV10": -3.27, "optB88-vdW": -2.16, "RPBE": 1.63, "range": "4.90 eV, 202% of their mean size (1.11 eV without RPBE)", "signs": "differ, but only by RPBE's"}, "clean": {"rev-vdW-DF2": -4.52, "r²SCAN+rVV10": -5.17, "optB88-vdW": -4.24, "RPBE": -2.05}}, "rise_of_the_top_from_the_clean_face_eV": {"rev-vdW-DF2": 1.89, "r²SCAN+rVV10": 1.9, "optB88-vdW": 2.08, "RPBE": 3.67, "range": "1.78 eV, 75% of their mean size (0.19 eV without RPBE)", "signs": "agree"}, "entrance": "PET-MAD pressed the molecule through the layer onto the slab and lifted it off in several ways, and DFT relaxed only the highest point of the lowest one or two, with the height of its centre held and springs that keep its bonds from stretching far, which can raise it. A point whose layer then moved by over 0.8 Å is passed over, so the easiest way in may be lower. It lay 4.9 Å from the slab, and at -0.27 eV against the free molecule in rev-vdW-DF2. So no clear barrier over the gas was seen, but the potential may hide one further in. The layer moved by up to 0.4 Å in that relaxation, so a point further in may lie higher.", "rates": {"about": "By transition-state theory, at kT/h over the highest in free energy of the top and the two sides, with no tunnelling, diffusion or count of equivalent paths. Where two fragments meet, a constant is per site, and is to be multiplied by both coverages. The adsorbate's atoms vibrate harmonically on a rigid slab, with imaginary modes and those under 50 cm⁻¹ raised to that, which understates the entropy of what is loosely bound. They leave out the layer's own vibrations and the entropy of its arrangements. The products apart have no energy here, so no rise to them is counted.", "°C": [200, 300, 400], "forward": {"rev-vdW-DF2_zero_point_change_to_the_top_eV": -0.13, "rev-vdW-DF2_prefactor_over_the_top_at_300_°C_per_s": "1.6e+14", "log10_rate_constant_per_s": {"rev-vdW-DF2": [8.6, 9.6, 10.4], "r²SCAN+rVV10": [8.5, 9.6, 10.4], "optB88-vdW": [7.1, 8.4, 9.3], "RPBE": [8.6, 9.6, 10.4], "range": [1.5, 1.2, 1.1], "range_without_RPBE": [1.5, 1.2, 1.1]}}, "from_the_gas": {"about": "Of an ideal gas that is trapped at every collision, and then either leaves or takes this step, on 15 sites a nm². It assumes a free way to where the path begins, which may be a ready hole in the layer, so the real chance may be orders of magnitude lower.", "collisions_per_site_and_s_at_10_Pa": [5200.0, 4700.0, 4400.0], "log10_chance_per_collision_if_the_way_in_is_free": {"rev-vdW-DF2": [0.0, 0.0, 0.0], "r²SCAN+rVV10": [0.0, 0.0, 0.0], "optB88-vdW": [0.0, 0.0, 0.0], "RPBE": [-22.0, -19.2, -17.1], "range": [22.0, 19.2, 17.1], "range_without_RPBE": [0.0, 0.0, 0.0]}}}, "in_rev-vdW-DF2": {"apart": {"Ru(tmm)(CO)3*": "Ru to 5 Ru; C to 1 Ru (×3); C to 2 Ru; O to 1 Ru; C to 4 Ru"}, "along_the_path": {"before": {"eV_against_the_top_on_the_structures_mesh": -0.16, "parting_Ru1–C2_Å": 2.48, "bonded": "Ru to 5 Ru; C to 2 Ru (×4); H to 1 Ru; C to 1 Ru (×2); O to 2 Ru"}, "top": {"eV_against_the_top_on_the_structures_mesh": 0.0, "parting_Ru1–C2_Å": 2.75, "bonded": "Ru to 5 Ru; C to 1 Ru (×3); C to 2 Ru (×3); O to 2 Ru"}, "after": {"eV_against_the_top_on_the_structures_mesh": -0.19, "parting_Ru1–C2_Å": 3.4, "bonded": "Ru to 5 Ru; C to 1 Ru (×4); C to 2 Ru (×2); O to 2 Ru"}}, "at_the_top": {"bonds_to_the_slab_Å": {"Ru1–Ru(s)": [2.7, 2.74, 2.78, 2.97, 3.02], "C2–Ru(s)": [2.25], "C5–Ru(s)": [2.12], "C6–Ru(s)": [2.3, 2.52], "C9–Ru(s)": [2.31, 2.32], "C12–Ru(s)": [2.03], "C14–Ru(s)": [2.02, 2.07], "O15–Ru(s)": [2.29, 2.29]}, "own_bonds_Å": {"Ru1–H4": 1.96, "C2–C5": 1.47, "C5–C6": 1.45, "C5–C9": 1.46, "Ru1–C12": 2.05, "C12–O13": 1.19, "Ru1–C14": 2.05, "C14–O15": 1.31, "Ru1–C16": 1.87, "C16–O17": 1.16}, "bader_charge_e": -1.59, "bader_charges_e": {"Ru1": 0.49, "C2": -0.26, "C5": -0.08, "C6": -0.21, "C9": -0.24, "C12": 0.67, "O13": -1.1, "C14": 0.27, "O15": -1.07, "C16": 0.88, "O17": -1.12}, "work_function_eV": {"the_layer_alone": 4.22, "with_it": 4.41}, "wavenumbers_cm-1": "170i 53 69 79 82 128 135 144 155 192 236 265 267 296 315 331 341 374 396 404 413 424 430 464 483 513 557 591 636 684 819 857 904 934 989 996 1096 1162 1233 1290 1330 1374 1393 1703 1924 2511 2847 2869 2919 3036 3050", "to_the_nearest_spectators_Å": ["H3–H(l) 1.94", "H10–H(l) 2.01", "C6–C(l) 3.29"], "structure_Å": "Ru1 0.00 0.00 0.86; C2 -0.69 -2.64 1.20; H3 0.14 -3.35 1.38; H4 -0.34 -1.72 1.76; C5 -1.99 -3.12 1.70; C6 -3.16 -2.28 1.86; H7 -2.96 -1.20 1.97; H8 -3.95 -2.66 2.51; C9 -2.19 -4.56 1.77; H10 -1.25 -5.12 1.96; H11 -3.03 -4.93 2.37; C12 1.87 -0.39 1.62; O13 2.36 -0.60 2.69; C14 -0.42 1.91 0.26; O15 -1.18 2.92 0.61; C16 -0.75 0.51 2.50; O17 -1.24 0.89 3.48; Ru(s) -0.44 1.02 -1.61; Ru(s) 0.87 -1.37 -1.62; Ru(s) -1.73 -1.27 -0.85; Ru(s) 1.56 2.07 -0.14; Ru(s) 2.82 -0.28 -0.17; Ru(s) -0.47 -3.57 -0.83; Ru(s) -3.05 -3.49 -0.10; Ru(s) -4.29 -1.07 -0.04; Ru(s) -1.70 -5.86 -0.09; Ru(s) -1.75 3.37 -1.56; Ru(s) 0.28 4.50 -0.17; H(l) 2.07 -3.57 1.40; H(l) -0.77 -6.99 2.55; C(l) -6.04 -0.83 1.21"}}, "notes": ["The clean face's top is no saddle.", "In RPBE the reactant lies above the free molecule at this structure, so barriers and rates from that state mean little there."], "doubts": ["Some of these results are doubtful; see the notes after them."], "notes_on_the_results": {"doubts": ["Ru(tmm)(CO)3* has a ligand that touches its Ru only by another atom than the usual C, which is 2.73 Å away.", "On PET-MAD 10 of 64 starts of Ru(tmm)(CO)3* on the clean face broke up, so it may split as it lands. Its state is only the lowest that stayed whole."]}, "run_times": ["a search for a fragment's layers with the learned potential PET-MAD (200 atoms): 4,009 s on 16 vCPUs (Intel Xeon).", "anneals by molecular dynamics, and relaxations with a learned potential, and not DFT (140 atoms): 66 s on one shared H100.", "relaxations with a learned potential, and not DFT (140 atoms): 1 s on one shared H100.", "rev-vdW-DF2 relaxation of a slab in our DFT code, 4 runs (140 atoms): 264 to 393 s each on 16 vCPUs (AMD EPYC, Intel Xeon).", "rev-vdW-DF2 single point on a slab in our DFT code, with a search for lower electronic states, 3 runs (140 to 157 atoms): 64 to 707 s each on 16 vCPUs (AMD EPYC).", "a search for a fragment's poses with the learned potential PET-MAD (117 atoms): 899 s on 16 vCPUs (AMD EPYC).", "a search for a step's saddles with the learned potential PET-MAD, 3 runs (117 to 157 atoms): 1,375 to 3,618 s each on 16 vCPUs (AMD EPYC, Intel Xeon).", "a search for a fragment's poses among spectators with the learned potential PET-MAD (157 atoms): 2,025 s on 16 vCPUs (Intel Xeon).", "rev-vdW-DF2 search for a saddle and its ends in our DFT code, with the learned potential PET-MAD choosing the steps, 2 runs (157 atoms): 1,392 to 9,966 s each on 16 vCPUs (Intel Xeon).", "r²SCAN+rVV10 single point on a slab in our DFT code, with a search for lower electronic states, 2 runs (140 to 157 atoms): 327 to 454 s each on 16 vCPUs (AMD EPYC, Intel Xeon).", "optB88-vdW single point on a slab in our DFT code, with a search for lower electronic states, 2 runs (140 to 157 atoms): 109 to 259 s each on 16 vCPUs (AMD EPYC, Intel Xeon).", "RPBE single point on a slab in our DFT code, with a search for lower electronic states, 2 runs (140 to 157 atoms): 62 to 77 s each on 16 vCPUs (AMD EPYC).", "rev-vdW-DF2 force constants of an adsorbate by finite differences in our DFT code, 3 runs (157 atoms): 1,856 to 2,287 s each on 16 vCPUs (Intel Xeon)."]}